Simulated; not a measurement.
{"formula": "Ti4NiZn3", "space_group": "P4/mmm", "property": "magnetic ground state among collinear orders", "method": {"name": "r²SCAN", "program": "dft", "known_error": "On metals of V to Ni other than oxides and halides in our tests, it told rightly whether a magnet has a net moment or is an antiferromagnet in 82 of 96, made strong magnets' net moments 14% too large on average, and gave moments to 13 of 22 that have no magnetic order. Its competing phases and elements may have used any of our builds. Put on one zero, their energies agreed within 0.13 meV per atom in nine of ten, but about one magnetic run in fifty ended in another state."}, "notes": ["The moments are spins alone, and a site's is that within a sphere whose radius is about 0.4 of its atom's shortest bond.", "A label such as Ti1 counts that element's sites, in the structure's order.", "Plain r²SCAN's moments in the antiferromagnetic metals that we tested were about right where the measured ones are large, but 1 to 2 μB too high where those are about 2 μB or less. Plain r²SCAN also gives moments, small or large, to many metals that have no magnetic order."], "caution": "Some of these results are doubtful; see the notes after them.", "structure": {"cell": {"a": 3.066, "c": 12.722}, "sites": [["Ti", "2g", 0, 0, 0.1121], ["Ti", "2g", 0, 0, 0.3696], ["Ni", "1c", 0.5, 0.5, 0], ["Zn", "1d", 0.5, 0.5, 0.5], ["Zn", "2h", 0.5, 0.5, 0.2401]], "relaxed_in": "r²SCAN", "starting_structure": "a calculated one from the Alexandria database"}, "values": {"magnetic_order": "antiferromagnetic", "kind_of_order_is_decided_in_this_method": true, "net_moment_μB_per_formula_unit": 0.0, "site_moments_μB": {"Ti1": [0.62, -0.62], "Ti2": [0.71, -0.71], "Ni": [0.54, -0.54]}, "list_of_orders": [{"order": "the ground state's order (spins opposed in none of the Ti1–Ti1 pairs at 3.07 Å, none of the Ti2–Ti2 pairs at 3.07 Å, none of the Ni–Ni pairs at 3.07 Å, all of the Ti2–Ti2 pairs at 3.21 Å and all of the Ti1–Ti2 pairs at 3.25 Å)", "energy_meV_per_magnetic_atom": -5.7}, {"order": "spins opposed in none of the Ti1–Ti1 pairs at 3.07 Å, none of the Ti2–Ti2 pairs at 3.07 Å, none of the Ni–Ni pairs at 3.07 Å, all of the Ti2–Ti2 pairs at 3.21 Å and half of the Ti1–Ti2 pairs at 3.25 Å (0.2 to 0.6 μB on Ti)", "energy_meV_per_magnetic_atom": -1.7}, {"order": "parallel spins (0.2 to 0.6 μB on Ti)", "energy_meV_per_magnetic_atom": 0}]}, "ground_state": {"method": "r²SCAN", "program": "dft", "energy_above_hull_meV_per_atom": 38}, "notes_on_the_results": {"notes": ["By their coarse meshes of k-points, the list's energies can be several meV off.", "Spins are parallel out to 3.07 Å, and opposed in all of the Ti1–Ti2 pairs at 3.28 Å and in all of the Ti2–Ti2 pairs at 3.32 Å.", "This is the lowest state found from 29 collinear starts. The list's distances and energies, per Ti or Ni atom, are from rougher runs with fewer k-points, on the structure relaxed from parallel spins. With the two compared states relaxed and with the full k-points, this state lies 7.6 meV per Ti or Ni atom below parallel spins. The list leaves out further states, from +20 up."]}}